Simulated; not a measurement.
{"formula": "ScPd8Ag2", "space_group": "C2/m", "property": "Bader charges", "method": {"name": "r²SCAN, with Bader's analysis of the density", "program": "our DFT code", "known_error": "In our tests on over 100 crystals, our DFT code's and VASP's mean charges of an element differed by 0.01 e in the median, and by about 0.3 e at most, in perchlorates, where our DFT code's match a calculation with all the electrons."}, "notes": ["Sites are numbered by element in the order of the structure's list, and are given only where an element's atoms differ by 0.05 e or more.", "A Bader charge is not an oxidation state: in a salt it's usually smaller, and in an alloy it also counts how the atoms share the space.", "Our own script averages the atoms' charges, and gives any maximum of the density on a bond between two like atoms of a non-metal or metalloid to those atoms.", "Electrons between the atoms, as in an electride, count as an atom's unless the density has a maximum there."], "structure": {"cell": {"a": 14.266, "b": 3.973, "c": 6.294, "beta": 105.7}, "sites": [["Sc", "2a", 0, 0, 0], ["Pd", "4i", 0.0886, 0, 0.4511], ["Pd", "4i", 0.1806, 0, 0.9089], ["Pd", "4i", 0.3659, 0, 0.8228], ["Pd", "4i", 0.4551, 0, 0.2732], ["Ag", "4i", 0.2731, 0, 0.3622]], "relaxed_in": "r²SCAN", "starting_structure": "a calculated one from the Alexandria database"}, "values": {"mean_charges_e": {"Sc": 1.67, "Pd": -0.24, "Ag": 0.12}, "charges_of_unlike_sites_e": {"Pd1": -0.19, "Pd2": -0.2, "Pd3": -0.3, "Pd4": -0.27}, "mean_basin_volumes_Å3": {"Sc": 9.7, "Pd": 16.4, "Ag": 15.4}}, "ground_state": {"method": "r²SCAN", "program": "our DFT code", "energy_above_hull_meV_per_atom": 11, "magnetic_order": "none"}, "run_times": {"this_property": ["Our DFT code, r²SCAN single point with Bader charges (11 atoms, 600 k-points): 19 s on 16 vCPUs (AMD EPYC)."]}}